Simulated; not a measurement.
{"property": "migration barrier, by several methods", "host": "MgO", "host_structure": "rock-salt", "defect": "interstitial S", "charge": 0, "unpaired_electrons": 0, "definition": "The highest point of the lowest path that was found on which the guest can travel without end in at least one direction, counted from the defect's lowest form (a form is a relaxed local minimum), at a fixed charge and spin. As for diffusion in equilibrium, the path needn't pass through that form, though a guest that starts there has to get out of it first. The guest may take a host atom's site while that atom stays beside it (within 3.3 Å for the lowest form, unless the path has a lower one, and about 4.7 Å on the way, or 0.3 Å more in the larger cell). It leaves out the energy to form the defect, and any trapping at others. That path is r²SCAN's, for travel in all three dimensions. A rough first look in r²SCAN tried the charges +2, 0 and −2. This one was taken as the lowest of those over part of the gap. It needn't be the stable one at a given Fermi level.", "in_every_method": "The structures are r²SCAN's, in fixed supercells on the host's r²SCAN lattice, and the other methods' values are at those. A method shares the doubts of those that it builds on. There is no zero-point, thermal or spin–orbit term, and the two functionals have no added dispersion term. The values are for supercells with no spin polarisation, and a state with opposite moments on two parts of the defect can be lower.", "check_against_measurements": "The only measured barriers of interstitials in oxides were of H, Li and He in TiO₂, SnO₂ and In₂O₃. The methods agreed far better with each other than with those. The search can miss a lower form or path, which no later method would mend, and a measured barrier can include trapping or be along a harder direction.", "methods": [{"method": "r²SCAN", "program": "dft", "how": "Plane-wave PAW DFT, on the host's r²SCAN lattice, with the supercell fixed and all atoms free. Forms were relaxed from many starts and joined by climbing-image elastic bands, in r²SCAN at 420 eV, in 128 sites with one mean-value k-point. The search then went on from its low forms and hops in 250 sites with the Γ point. In all it took 149 relaxations and 122 bands in r²SCAN. r²SCAN's barrier is from single points on the deciding structures, at 520 eV with one mean-value k-point. Those runs were made earlier, and aren't among the times below.", "known_error": "It missed 5 measured barriers in oxides by 0.42 eV on average (at worst 1.16 too low).", "barrier_eV": 1.05}, {"method": "HSE06", "program": "dft", "how": "r²SCAN's value, plus the change from r²SCAN to HSE06 in self-consistent single points, in 128 sites at 520 eV with one mean-value k-point.", "known_error": "It missed 5 measured barriers in oxides by 0.44 eV on average (at worst 1.17 too low).", "doubts": ["Some of these results are doubtful; see the notes after them."], "barrier_eV": 1.1, "notes_on_the_results": {"doubts": ["In earlier runs, with structures that HSE06 relaxed itself, its barrier was 1.36 eV, so r²SCAN's may not suit this or the later methods."]}}, {"method": "RPA+ on r²SCAN's orbitals", "program": "dft", "how": "r²SCAN's value, plus the change from r²SCAN to exact exchange with random-phase correlation and a local short-range correction, evaluated once on r²SCAN's orbitals. That is for the whole cell of 128 sites at 500 eV, without the cores' correlation, at the one k-point (½, ½, 0).", "known_error": "It missed 5 measured barriers in oxides by 0.47 eV on average (at worst 1.16 too low). Another k-point moved its change by up to 0.24 eV in a test with a small gap, and by 0.03 or less in four others.", "barrier_eV": 1.21, "each_run_with_its_scf": ["35.4 minutes on 32 vCPUs, with 30 GiB", "39.5 minutes on 32 vCPUs, with 31 GiB"]}, {"method": "RPA+ on HSE06's orbitals", "program": "dft", "how": "HSE06's value, plus the change from HSE06 to exact exchange with random-phase correlation and a local short-range correction, evaluated once on HSE06's orbitals. That is for the whole cell of 128 sites at 500 eV, without the cores' correlation, at the one k-point (½, ½, 0).", "known_error": "It missed 5 measured barriers in oxides by 0.47 eV on average (at worst 1.16 too low). Other k-points moved its change by up to 0.05 eV in five hops in Si and Ge.", "barrier_eV": 1.18, "each_run_with_its_scf": ["50.9 minutes on 60 vCPUs, with 44 GiB", "77.8 minutes on 60 vCPUs, with 44 GiB"]}, {"method": "CCSD(T) embedded in RPA+", "program": "dft", "how": "The value in RPA+ on HSE06's orbitals, plus the change when coupled cluster with singles, doubles and perturbative triples replaces it for a region around the defect, in the same cell and at the same k-point. It keeps about 8 to 11 virtual natural orbitals for each occupied one, with an MP2 correction for more. The rest of the crystal stays in RPA+.", "known_error": "It missed 5 measured barriers in oxides by 0.46 eV on average (at worst 1.13 too low). A larger region or more virtual orbitals moved it by up to 0.03 eV in five simple closed-shell hops.", "why_null": "It wasn't run, since a region of whole shells, with all the nearest neighbours of the atoms that change, would have over about 48 occupied orbitals, the limit that was set for these machines' memory.", "barrier_eV": null}], "structures": {"about": "r²SCAN's places in the smaller cell, in Å, of the atoms near the change, at the minimum and then at the saddle, where like atoms are paired by nearness. The saddle needn't lie beside the minimum, so the arrows needn't show a single hop, and an atom's periodic image may be nearer to the guest than the place that is shown.", "unit_cell_ang": [[4.204, 0.0, 0.0], [0.0, 4.204, 0.0], [0.0, 0.0, 4.204]], "supercell_ang": [[0.0, 8.409, 8.409], [8.409, 0.0, 8.409], [8.409, 8.409, 0.0]], "atoms": ["S 0.00 0.00 0.00 → 0.00 1.09 1.09", "O -0.41 -1.67 -2.48 → 0.00 -0.23 -0.23", "O 0.41 -2.48 -1.67 → 0.00 -2.10 -2.10", "O 0.00 2.18 2.18 → 0.00 2.42 2.42", "Mg -0.01 -2.06 -4.31 → 0.00 -2.06 -4.16", "Mg 0.02 -4.31 -2.06 → 0.00 -4.16 -2.06", "Mg -2.25 -2.04 -2.06 → -2.09 -2.06 -2.06", "Mg 2.25 -2.07 -2.04 → 2.09 -2.06 -2.06", "Mg 0.01 -2.28 0.21 → 0.00 -2.16 0.03", "Mg -0.01 0.21 -2.28 → 0.00 0.03 -2.16", "Mg 0.00 2.30 0.05 → 0.00 2.57 -0.39", "Mg 0.00 0.04 2.30 → 0.00 -0.39 2.57", "Mg 2.28 0.02 0.05 → 2.08 0.05 0.05", "Mg -2.28 0.05 0.02 → -2.08 0.05 0.05", "O -2.17 -2.05 -4.24 → -2.10 -2.06 -4.17", "O 2.18 -4.24 -2.05 → 2.10 -4.17 -2.06", "Mg -2.10 2.14 2.14 → -2.08 2.14 2.14", "Mg 2.10 2.14 2.14 → 2.08 2.14 2.14", "O 0.01 -4.27 0.12 → 0.00 -4.19 0.04", "O 0.00 0.12 -4.27 → 0.00 0.04 -4.19", "O -2.22 0.11 -2.11 → -2.10 0.05 -2.08", "O 2.22 -2.11 0.11 → 2.11 -2.08 0.05", "O -2.14 0.04 2.18 → -2.18 -0.07 2.26", "O -2.13 2.18 0.04 → -2.18 2.26 -0.07", "O 2.14 2.18 0.04 → 2.19 2.26 -0.07", "O 2.14 0.04 2.18 → 2.19 -0.07 2.26", "O -2.15 -2.11 0.04 → -2.10 -2.08 0.05", "O 2.15 0.04 -2.10 → 2.11 0.05 -2.08", "O 0.00 -4.15 -4.15 → 0.00 -4.12 -4.12", "O 2.09 -2.06 -4.15 → 2.10 -2.06 -4.17", "O -2.09 -4.16 -2.06 → -2.10 -4.17 -2.06", "Mg -2.14 0.05 -4.19 → -2.11 0.04 -4.17", "Mg 2.14 -4.19 0.05 → 2.11 -4.17 0.04", "O 0.00 -2.11 2.21 → 0.00 -2.21 2.18", "O 0.00 2.21 -2.11 → 0.00 2.18 -2.21"]}, "run_times": ["r²SCAN single point, in the DFT code, 2 runs (129 atoms): 11 to 13 s each on 16 vCPUs (AMD EPYC).", "HSE06 single point, in the DFT code, 2 runs (129 atoms): 73 to 93 s each on 16 vCPUs (AMD EPYC).", "RPA+ single point on r²SCAN's orbitals, in the DFT code, 2 runs (129 atoms): 2,126 to 2,370 s each on 32 vCPUs (AMD EPYC).", "RPA+ single point on HSE06's orbitals, in the DFT code, 2 runs (129 atoms): 3,057 to 4,667 s each on 60 vCPUs (Intel Xeon)."]}